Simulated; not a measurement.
{"formula": "LiCaUF8", "space_group": "I-4", "property": "lattice thermal conductivity", "of": {"temperature_K": 300}, "method": {"name": "the phonons' Boltzmann equation with three-phonon, four-phonon and isotope scattering but none by spins, and wave-like tunnelling between branches, on forces from r²SCAN+U", "program": "The DFT code, phono3py 4.13 and FourPhonon 1.3, with our own scripts for the force constants"}, "notes": ["The crystal is taken as perfectly ordered, and any mixing of its elements on one kind of site, as in a solid solution, would usually lower the conductivity, and greatly if their masses differ widely.", "The conductivity is a mean over directions, for the perfect lattice as it is at 0 K, whether or not that survives to this temperature.", "The force constants were fitted to the forces in 128 randomly displaced supercells, with Born charges found by perturbation theory with PBEsol+U, on the crystal as relaxed in that, with a U of 4 eV on uranium.", "The forces are those of the ferromagnetic state that was calculated, at 0 K. Heat that the spins carry is left out, and so is their scattering of phonons. That scattering would lower the lattice's part, above all where the spins are disordered. In our test at 300 K, MnF₂, MnO and MnTe, and NiO and Fe₂O₃ with a U, came out at 0.7 to 1.4 times their measured conductivities, but Cr₂O₃ at 3.4 times.", "The strongest bonds set the cubic forces' share, which says little of a loosely held atom.", "The carriers' medians are weighted by the heat that each mode carries, and that of the free path needn't be the product of the other two. These medians follow whichever modes still carry the heat, so more scattering can raise them.", "Branches are counted from the lowest at each wavevector.", "The phonons' mesh has 810 wavevectors, and a listed mode's share of the heat is that of all its equivalent wavevectors together. The modes nearest Γ also stand for the longer waves that the mesh misses, so their shares, and those of the lowest frequencies, depend on the mesh.", "Tunnelling between branches is in the conductivity, and is left out of the shares of the heat and of the medians.", "An element's sites are numbered in the order in which the structure lists them.", "The heat capacity and the diffusivity too are the vibrations' alone.", "Wavevectors q are in the reciprocal axes of the conventional cell.", "The vibrations are calculated without spin–orbit coupling, which can shift them with such heavy atoms.", "The remaining notes are on the crystal's structure and ground state.", "The ground state's moments on uranium are the spins alone, without the orbital moments that spin–orbit coupling brings. The real moments on uranium, and their order, may be quite different, or they may vanish.", "In our tests on UO₂, CeO₂ and CeF₃, the gap in r²SCAN+U was about 1 to 3 eV too narrow (against the measured gaps in Chen and Kaltsoyannis, J. Phys. Chem. C 126, 11426, 2022; Lukens et al., Chemical Science, 2023; and Itoh et al., Journal of Luminescence, 2009).", "With spin–orbit coupling a gap in r²SCAN+U is usually too narrow, so it needn't be nearer the real one than the gap without.", "r²SCAN+U can choose the wrong magnetic order, or give one to a crystal that really has none."], "caution": "Some of these results are doubtful; see the notes after them.", "structure": {"cell": {"a": 5.246, "c": 10.842}, "sites": [["Li", "2a", 0, 0, 0], ["Ca", "2c", 0, 0.5, 0.25], ["U", "2b", 0, 0, 0.5], ["F", "8g", 0.1654, 0.2027, 0.6556], ["F", "8g", 0.1743, 0.722, 0.0738]], "relaxed_in": "r²SCAN+U (U = 1 eV on uranium)", "starting_structure": "a calculated one from the Materials Project"}, "values": {"conductivity_W_per_m_K": 1.9, "conductivity_by_axis_W_per_m_K": {"a": 2.0, "b": 2.0, "c": 1.6}, "isotopically_pure_conductivity_W_per_m_K": 1.9, "conductivity_in_100_nm_grains_W_per_m_K": 1.5, "conductivity_by_axis_within_one_100_nm_grain_W_per_m_K": {"a": 1.5, "b": 1.5, "c": 1.4}, "frequency_below_which_heat_is_carried_in_100_nm_grains_cm-1": {"50%": 34, "90%": 182}, "percent_of_heat_by_the_lowest_three_branches_in_100_nm_grains": 81, "lattice_thermal_diffusivity_mm2_per_s": 0.71, "isochoric_heat_capacity_MJ_per_m3_K": 2.6, "heat_carriers": {"median_free_path_nm": 22, "median_speed_km_per_s": 2.2, "median_lifetime_ps": 8.0, "percent_of_heat_capacity_that_carries_half_the_heat": 0.38}, "frequency_below_which_heat_is_carried_cm-1": {"50%": 28, "90%": 135}, "percent_of_heat_by_frequency_cm-1": {"0 to 50": 77, "50 to 100": 11, "100 to 150": 3, "150 to 200": 2, "200 to 250": 1, "250 to 300": 1, "over 300": 4}, "percent_of_heat_by_branch": {"1": 45, "2": 22, "3": 19, "4": 1, "5": 2, "6": 1, "7 to 33": 10}, "modes_that_carry_the_most_heat": [{"branch": 1, "at": "q = (1/9, 0, 0)", "equivalent_wavevectors": 4, "frequency_cm-1": 5, "speed_km_per_s": 5.2, "lifetime_ps": 33, "percent_of_heat": 16.5}, {"branch": 3, "at": "q = (1/9, 0, 0)", "equivalent_wavevectors": 4, "frequency_cm-1": 28, "speed_km_per_s": 3.8, "lifetime_ps": 14, "percent_of_heat": 3.8}, {"branch": 2, "at": "q = (1/9, 0, 1/5)", "equivalent_wavevectors": 8, "frequency_cm-1": 21, "speed_km_per_s": 2.2, "lifetime_ps": 27, "percent_of_heat": 3.8}, {"branch": 1, "at": "q = (1/9, 0, 1/5)", "equivalent_wavevectors": 8, "frequency_cm-1": 13, "speed_km_per_s": 2.3, "lifetime_ps": 21, "percent_of_heat": 3.2}, {"branch": 3, "at": "q = (1/9, 0, 1/5)", "equivalent_wavevectors": 8, "frequency_cm-1": 36, "speed_km_per_s": 3.6, "lifetime_ps": 7.3, "percent_of_heat": 2.9}, {"branch": 1, "at": "q = (2/9, 0, 0)", "equivalent_wavevectors": 4, "frequency_cm-1": 9, "speed_km_per_s": 4.5, "lifetime_ps": 9.8, "percent_of_heat": 2.5}, {"branch": 3, "at": "q = (0, 0, 1/5)", "equivalent_wavevectors": 2, "frequency_cm-1": 26, "speed_km_per_s": 4.2, "lifetime_ps": 17, "percent_of_heat": 2.3}, {"branch": 2, "at": "q = (1/9, 0, 0)", "equivalent_wavevectors": 4, "frequency_cm-1": 13, "speed_km_per_s": 1.9, "lifetime_ps": 30, "percent_of_heat": 2.0}], "heat_capacity_weighted_anharmonic_linewidth_percent_of_frequency": 6.6, "cubic_forces_at_classical_thermal_displacements_percent_of_harmonic": 20, "four_phonon_percent_of_heat_carrying_phonons_scattering": 14, "tunnelling_percent_of_conductivity": 23}, "ground_state": {"method": "r²SCAN+U", "program": "dft", "energy_above_hull_meV_per_atom": 56, "magnetic_order": "ferromagnetic", "kind_of_order_is_decided_in_this_method": false}, "notes_on_the_results": {"notes": ["The conductivity would be 14% higher without four-phonon scattering, and unchanged in the relaxation-time approximation.", "Our own correction for the longest sound waves, which phono3py's mesh samples poorly, gives 14% of the conductivity.", "The grains' walls are taken to scatter every phonon. The conductivity in grains includes 0.42 W/(m K) of tunnelling, which was calculated again with the walls' scattering added to the modes' widths. The values by axis within one grain include tunnelling.", "Tunnelling isn't calculated again for the mean values without four-phonon scattering and with one isotope of each element, but is held at 0.42 W/(m K).", "By the fitted force constants, the lowest optical mode at Γ is 96 cm⁻¹, with 93% of its kinetic energy on F (75% on F1 and 18% on F2); and the lowest mode of the waves that double the cell, at q = (1/2, 0, 1/2), is 26 cm⁻¹, moving the atoms mostly perpendicular to c, with 47% of its kinetic energy on U and 46% on F (33% on F1 and 13% on F2). Under 40 cm⁻¹ the fit can be off by tens of cm⁻¹, and can hide a weak instability. A mode can be low because its atoms are heavy, so these shares needn't show which atom is held most loosely.", "At 300 K its phonons are strongly damped. Heat then also shifts their frequencies, which is left out, and can change the value by a third or more.", "A separate calculation of its harmonic spectrum, by frozen waves, found no imaginary mode at its own wavevectors.", "The remaining notes are on the crystal's structure and ground state.", "The magnetic order is undecided, since the lowest states are too close to rank with confidence."], "on_the_method": {"known_error": "In our test of r²SCAN near 300 K on 7 crystals with such strongly damped phonons, it was typically a factor of 1.4 from the measured value, and mostly too low. None of those was a metal or a magnet, or held hydrogen."}}, "run_times": {"this_property": ["Drawing of randomly displaced supercells: 2 s on 4 vCPUs (AMD EPYC).", "r²SCAN+U single point, 132 runs (spin-polarised): from 56 s (33 atoms, 16 k-points) to 21 min (55 atoms, 24 k-points) on 16 vCPUs, summing to 6.4 h.", "PBEsol+U single point, 5 runs (11 atoms, spin-polarised): from 5 s (32 k-points, light settings) to 17 s (75 k-points) on 4 vCPUs, summing to 52 s.", "PBEsol+U search for the lowest filling of the orbitals, 2 runs (11 atoms, 16 k-points, spin-polarised, light settings): 6 to 15 s each on 4 vCPUs (Intel Xeon).", "PBEsol+U relaxation (11 atoms, 75 k-points, spin-polarised, 6 steps): 32 s on 4 vCPUs (AMD EPYC 9R45).", "PBEsol+U single point with band energies, 2 runs (11 atoms, 245 k-points, spin-polarised): 29 s (bands at 82 k-points) and 31 s (bands at 15 k-points) on 4 vCPUs.", "PBEsol+U DFPT permittivity and Born charges with their ground state (11 atoms, 75 k-points, spin-polarised): 3.5 min on 4 vCPUs (Intel Xeon 6975P-C).", "phono3py and FourPhonon, phonon Boltzmann transport with three-phonon scattering and randomly sampled four-phonon processes, after a fit of force constants to given forces (11 atoms, 810 three-phonon q-points): 2.5 min on 16 vCPUs (AMD EPYC).", "Together these used 103 vCPU-hours."]}}